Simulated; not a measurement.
{"formula": "LaY5Se6", "space_group": "C2/m", "property": "Bader charges", "method": {"name": "r²SCAN, with Bader's analysis of the density", "program": "our DFT code", "known_error": "In our tests on over 100 crystals, our DFT code's and VASP's mean charges of an element differed by 0.01 e in the median, and by about 0.3 e at most, in perchlorates, where our DFT code's match a calculation with all the electrons."}, "notes": ["A Bader charge is not an oxidation state: in a salt it's usually smaller, and in an alloy it also counts how the atoms share the space.", "Our own script averages the atoms' charges, and gives any maximum of the density on a bond between two like atoms of a non-metal or metalloid to those atoms.", "Electrons between the atoms, as in an electride, count as an atom's unless the density has a maximum there."], "values": {"mean_charges_e": {"La": 1.44, "Y": 1.7, "Se": -1.66}, "mean_basin_volumes_Å3": {"La": 22.9, "Y": 16.4, "Se": 31.8}}, "structure": {"cell": {"a": 7.129, "b": 12.345, "c": 7.123, "beta": 109.49}, "sites": [["La", "2a", 0, 0, 0], ["Y", "2d", 0, 0.5, 0.5], ["Y", "4g", 0, 0.3334, 0], ["Y", "4h", 0, 0.1609, 0.5], ["Se", "4i", 0.2604, 0, 0.7471], ["Se", "8j", 0.2418, 0.3274, 0.7422]], "relaxed_in": "r²SCAN", "starting_structure": "a calculated one from the Alexandria database"}, "ground_state": {"method": "r²SCAN", "program": "our DFT code", "energy_above_hull_meV_per_atom": 8, "magnetic_order": "none"}, "run_times": {"this_property": ["Our DFT code, r²SCAN single point with Bader charges (12 atoms, 288 k-points): 19 s on 16 vCPUs (AMD EPYC)."]}}